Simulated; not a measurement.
{"formula": "Ca2GaSn4", "space_group": "I4/mmm", "property": "orbital make-up of the electronic states", "method": {"name": "r²SCAN, with Löwdin's projections of the states", "program": "our DFT code", "known_error": "In our tests on 61 crystals, our DFT code and VASP agreed within 0.05 eV on a centre and 1 point on a share nine times in ten, but another choice of orbitals often changes a share by 10 to 60% of itself, and typically moves a centre by 0.1 eV, or by 0.3 for an early metal's d and 0.7 for a metal's p."}, "notes": ["Our DFT code projects the states on free atoms' orbitals, made orthogonal by Löwdin's method, and our own script averages over energy, so counts and shares are approximate.", "A shell's centre is the mean energy of the middle 80% of its filled states, over all its element's atoms, and its marks are the means around their 10% and 90% points. Its count includes its share of the bonds, so a formally empty shell has one too.", "Energies are from the Fermi level, and states are counted down to −17 eV. A shell may have gaps between its marks, so its centre is a mean and needn't be a level. Weight in a distant band can pull a mark far out, and the centre too.", "Densities of states are of both spins, and are converged to about 5%, except beside narrow peaks and in dips. Those at the Fermi level are averaged over about 0.1 eV, so beside a steep edge they take in its tail.", "The rest of the states lies in shells that aren't named, such as most elements' outer s, or in no orbital, as between the atoms. Most metals' empty p shells aren't projected on, so their neighbours' counts and shares take in part of that weight.", "The empty d shell of Ca is projected on for the shares, and not for the counts.", "The d shell of Ca is wide enough to take in part of the neighbours' states, so its weight at the Fermi level can be too high.", "These states are calculated without spin–orbit coupling, which would split Sn 5p.", "The remaining notes are on the crystal's structure and ground state.", "r²SCAN puts grey tin, the reference for Sn, about 0.1 eV per atom too far below white tin, the metal (against the real difference in Mehl et al., arXiv:2010.07168). So a metal's formation energy can be about 0.1 eV too high for each Sn atom, as our fit to measured intermetallics also finds, with a wide scatter. That changes its energy above the hull only where elemental Sn is a competing phase."], "structure": {"cell": {"a": 6.227, "c": 9.953}, "sites": [["Ca", "4c", 0, 0.5, 0], ["Ga", "2a", 0, 0, 0], ["Sn", "8f", 0.25, 0.25, 0.25]], "relaxed_in": "r²SCAN", "starting_structure": "a calculated one from the Alexandria database"}, "values": {"filled_shells": {"Ga 4s": {"electrons_per_atom": 1.6, "centre_eV": -5.22, "lower_mark_eV": -8.4, "upper_mark_eV": -1.0}, "Ga 4p": {"electrons_per_atom": 2.1, "centre_eV": -2.76, "lower_mark_eV": -8.0, "upper_mark_eV": -0.8}, "Sn 5s": {"electrons_per_atom": 1.6, "centre_eV": -6.97, "lower_mark_eV": -9.6, "upper_mark_eV": -2.8}, "Sn 5p": {"electrons_per_atom": 2.9, "centre_eV": -2.47, "lower_mark_eV": -7.0, "upper_mark_eV": -0.5}}, "states_at_the_fermi_level_per_eV_per_atom": 0.52, "mean_states_per_eV_per_atom_in_ranges_from_the_fermi_level": {"−1.5 to 0 eV": 0.54, "−0.3 to 0 eV": 0.49, "0 to 0.3 eV": 0.44, "0 to 1.5 eV": 0.41}, "shares_at_the_fermi_level_percent": {"Sn 5p": 62, "Ca 3d": 20, "Ga 4s": 6, "Sn 5s": 5, "Ga 4p": 3, "the rest": 4}, "states_at_the_fermi_level_per_eV_per_atom_of_its_element": {"Ca 3d": 0.36, "Ga 4s": 0.23, "Ga 4p": 0.097, "Sn 5s": 0.045, "Sn 5p": 0.56}}, "ground_state": {"method": "r²SCAN", "program": "our DFT code", "energy_above_hull_meV_per_atom": 140, "magnetic_order": "none"}, "notes_on_the_results": {"notes": ["Within 1.5 eV of the Fermi level the density of states, per eV and atom and averaged over about 0.1 eV, is highest (0.66) at the lower end of that range. Within 1.5 eV of the Fermi level it is lowest (0.33) at +0.35 eV."]}, "run_times": {"this_property": ["Our DFT code, r²SCAN single point with density of states, 2 runs (7 atoms, 7×7×7 k-mesh, 13×13×13 k-mesh for the density of states): 18 to 24 s each on 16 vCPUs (AMD EPYC).", "Of these, the runs added for the analysis of the shells (methods run: r²SCAN) used 4.8 vCPU-minutes.", "Of these, the runs added for the analysis of the Fermi level (methods run: r²SCAN) used 6.4 vCPU-minutes.", "A calculation may also rest on runs that weren't added for it."]}}